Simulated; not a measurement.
{"formula": "FeBO3", "space_group": "R-3c", "property": "relaxed structure and ground state", "method": {"name": "PBE0", "program": "dft", "in_general": "The crystal is relaxed with density functional theory in a plane-wave PAW code, using PBE0, a hybrid functional with a quarter of exact exchange, with spin. DFT starts from a learned potential's guess (PET-MAD or PET-OMat) where that lies near the starting structure, and from the starting structure too where the guess goes far. A few collinear magnetic orders are tried wherever a moment survives, and the relaxation keeps the starting symmetry unless such an order lowers it. All this is at 0 K, for perfectly ordered crystals, without zero-point energy, spin–orbit coupling, a Hubbard U or long-range dispersion forces. Here r²SCAN relaxes each crystal first and searches its magnetic orders. PBE0 then relaxes it again on a coarser k-mesh, and its energy is corrected to the usual mesh by the change that r²SCAN shows between the two. In HSE06, where we tested it, that leaves an error of about 2 meV per atom in an insulator, and up to 20 in a metal. Where both functionals give a crystal no moments and a gap of over 0.15 eV, and r²SCAN shows that the coarser mesh displaces its structure, that is corrected in the same way."}, "values": {"volume_Å3_per_atom": 8.94, "density_g_per_cm3": 4.26, "formation_energy_eV_per_atom": -2.13, "band_gap_eV": 4.45, "least_direct_gap_eV": 4.45, "magnetic_order": "antiferromagnetic", "net_spin_moment_μB_per_formula_unit": 0.0, "largest_atomic_spin_moment_μB": 4.1}, "structure": {"cell": {"a": 4.618, "c": 14.525}, "sites": [["Fe", "6b", 0, 0, 0], ["B", "6a", 0, 0, 0.25], ["O", "18e", 0.2975, 0, 0.25]], "relaxed_in": "PBE0", "starting_structure": "a measured one from the Crystallography Open Database", "before_relaxation": {"space_group": "R-3c", "cell": {"a": 4.626, "c": 14.493}, "sites": [["Fe", "6b", 0, 0, 0], ["B", "6a", 0, 0, 0.25], ["O", "18e", 0.2981, 0, 0.25]]}}, "measured": ["Measured at an unlisted temperature: a = 4.626 Å and c = 14.493 Å (Diehl, Solid State Communications, 1975; COD 1511131). The relaxed volume is 0.1% smaller. In the measured cell, the relaxed fractional coordinates put every atom within 0.01 Å of its measured place."], "notes_on_the_results": {"notes": ["Relaxed FeBO₃: space group R-3c, 10 atoms in the primitive cell, 8.94 Å³ per atom, 4.26 g/cm³", "Neighbours: Fe has 6 O at 2.03 Å [FeO₆ octahedron]. B has 3 O at 1.37 Å. O has 1 B at 1.37 Å and 2 Fe at 2.03 Å. The shortest Fe–Fe distance is 3.60 Å.", "Formation energy: −2.130 eV per atom, from ferromagnetic bcc Fe (space group Im-3m), α-rhombohedral B (space group R-3m) and O₂ molecules.", "Magnetism: antiferromagnetic, with no net moment. Spins are opposed in all of the Fe–Fe pairs at 3.60 Å and in none at 4.62 Å. The spins form alternating (001) layers, 2.4 Å apart. The moments within atomic spheres, whose radii are about 0.4 of each atom's shortest bond and so grow with it, are Fe ±4.10 μB. r²SCAN searched the magnetic orders from seven collinear starts, and its best with opposed spins was then relaxed in PBE0, as were parallel spins. In PBE0 it lies 100 meV per Fe below them. In r²SCAN itself, the best order with opposed spins lies 165 meV per Fe below parallel spins.", "r²SCAN had relaxed the crystal to 8.94 Å³ per atom.", "Band gap (PBE0): 4.45 eV, direct, at the zone-boundary point k = (0.5, 0, 0.5). On this structure r²SCAN's gap is 1.76 eV, and direct. Here k is in the reciprocal axes of the conventional cell."]}, "run_times": {"this_calculation": ["r²SCAN single point, 13 runs: from 3 s (10 atoms, 162 k-points, light settings) to 36 s (10 atoms, 448 k-points, spin-polarised) on 4 vCPUs, summing to 2.0 min.", "r²SCAN single point, 3 runs (20 atoms, 100 k-points, spin-polarised, light settings): 4 to 5 s each on 16 vCPUs (AMD EPYC), summing to 13 s.", "r²SCAN relaxation (10 atoms, 200 k-points, spin-polarised, 7 steps): 9 s on 16 vCPUs (AMD EPYC).", "r²SCAN relaxation (10 atoms, 100 k-points, spin-polarised, 6 steps): 9 s on 4 vCPUs (Intel Xeon).", "PBE0 single point, 2 runs (10 atoms, 4×4×4 k-mesh, spin-polarised): 12 to 26 s each on 16 vCPUs (AMD EPYC).", "PBEsol+U single point, 2 runs (10 atoms, 25 k-points, spin-polarised): 3 to 4 s each on 4 vCPUs (Intel Xeon).", "PBE0 single point, 2 runs (10 atoms, 4×4×4 k-mesh, spin-polarised): 16 s each on 16 vCPUs (AMD EPYC).", "PBE0 relaxation, 2 runs (10 atoms, 4×4×4 k-mesh, spin-polarised): 28 s (4 steps) and 35 s (6 steps) on 16 vCPUs (AMD EPYC).", "r²SCAN single point with band energies, 2 runs (10 atoms, 448 k-points, spin-polarised): 5 s (bands at 139 k-points) and 5 s (bands at 48 k-points) on 16 vCPUs (AMD EPYC).", "PBE0 single point with band energies (10 atoms, 108 k-points, bands at 3 k-points, spin-polarised): 17 s on 16 vCPUs (AMD EPYC).", "Together these used 58 vCPU-minutes."]}}